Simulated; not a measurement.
{"property": "capture of carriers at a defect's level", "host": "α-Al₂O₃", "formula": "Al2O3", "space_group": "R-3c", "defect": "Y on a site of Al next to an interstitial O", "symbol": "Y_Al–O_i", "level": "(0/-1)", "method": "Every value is calculated by DFT, and not measured, in our plane-wave PAW DFT code. Each is under its method's name: the screened hybrid HSE06; DD-r²SCAN, which is r²SCAN with a share of 1/ε∞ = 0.322 of unscreened exact exchange; the middle-range hybrid HISS; or plain r²SCAN, whose gap is too narrow. The cell has 190 sites, on r²SCAN's lattice, with one mean-value k-point and smooth cutoffs centred on 510 eV (HSE06 and HISS) and 540 eV (DD-r²SCAN and r²SCAN). Each charge's start came from a search of many sites, shapes and spins in r²SCAN and HSE06, on an earlier build. HSE06 relaxed those starts. To find two states that a downhill path joins, one charge's structure is then given the other charge and relaxed. Each method relaxed both states at those spins, and followed each along the line through the minima, with closed shells kept unpolarised. Lower electronic states were searched for at both minima's structures, and not at the other points. The points take a looser SCF tolerance than the default, which moved a test's energy by under 0.2 meV. Where the carrier leaves its orbital on the defect, the difference of the two curves is extended as a straight line. Levels have Kumagai and Oba's correction (Phys. Rev. B 89, 195205), and count from that method's own band edges. The ions beyond the cell are added, as a second vibration that a point charge displaces, to the relaxation energies, Huang–Rhys factors, light, barriers and cross-sections. Cross-sections follow Alkauskas, Yan and Van de Walle (Phys. Rev. B 90, 075202), on each method's anharmonic curves. All take HSE06's electron–phonon coupling with the bands within 26 meV of the edge, uncorrected for the cell's charge, and a point charge's Sommerfeld factor at HSE06's harmonic mean mass. That analysis is by our own code. There is no spin–orbit coupling, dispersion term, vibrational entropy or narrowing of the gap by vibrations.", "lab_check": {"result": "This kind missed most of the marks that were set before it was compared with measurements. Only its levels passed. The figures are HSE06's, mostly for Si, Ge and GaN, and no gate oxide or silicon nitride was checked.", "levels": "Passed in HSE06 and DD-r²SCAN, and missed in the other two. 55 of 57 were found, and missed by 0.13 eV on average (10% of the gap), and by up to 0.67. DD-r²SCAN's missed by 0.13, HISS's by 0.18 and r²SCAN's by 0.28. Differences within a host missed by 0.14 eV, which is 90% of their mean size, though those over 0.2 eV had the right sign in 93% of pairs. The only three in oxides (Ga₂O₃ and ZnO) were all about 0.4 eV too shallow (34 to 71% of their depth). HSE06's gaps of GaN and AlN are 8% too narrow, and the other hybrids' 5 to 16% too wide. Oxides' gaps may be further off.", "relaxation_energies": "Missed. 20 were too large by 0.17 eV on average (53% of the measured mean), as an offset and not a factor, and the other hybrids' were larger still. In GaN about 0.07 eV of that comes from how the measured ones are defined. Changes within a host were good to 28%, and those over 0.1 eV had the right sign in 96% of pairs. Ten phonon energies were 37% too low, largely as they leave out the ions beyond the cell.", "light": "Missed. All 16 energies were too low, by 0.45 eV on average (17%; DD-r²SCAN's missed by 12% and HISS's by 11%) and by up to 1.3 in ZnO, though changes over 0.2 eV within a host all had the right sign. Ten widths in GaN were within 11% on average, but their order was unreliable.", "cross_sections": "Missed badly. 30 of 44 got a value. The 16 that release under three times their relaxation energy were off by a median factor of 10, and by up to 10⁵. The other 14 were off by a median factor of about 6,000, and by up to 10¹⁰ or more, nearly all too low, as were all 7 at attractive centres.", "barriers": "Missed. The cross-sections' own had a value for only 11, which missed by 0.02 eV on average, or as much as their size. Of the 16 classical barriers on the curves, 8 were under 0.1 eV, and the rest were 0.12 to 2.3 eV. So a high barrier or a small cross-section here doesn't show that the real capture is slow."}, "known_error": "A random sample, of 69 levels of 25 defects, was repeated in HSE06 in a cell about twice as large, at one k-point. In gaps over 2 eV the levels moved by 0.3% of the gap on average, the relaxation energies by 1.5% of their mean and the barriers by 5% of theirs. In narrower gaps those were 1.3%, 7% and 27%, the last mostly in a few cases. Cross-sections typically moved under twofold, but at worst by over 10⁵ (in Ge). By the later, fuller set of those repeats, about one in nine distances between the minima, and one in seven Huang–Rhys factors, moved by 10% or more. Searching 26 crossings in all coordinates changed their barriers by about 20% of their mean, and lowered 5 by over 0.1 eV. In a small cell, VASP's HSE06 repeated 172 sums of the two relaxation energies to 0.3% of their mean in the wider gaps, and to 0.5% in the narrower. In one more it ended in another electronic state, and was 55% higher. A barrier that rests on an extended curve is rough. Searching 61 defects again, with three times the random moves, found a lower state at 7 of their 183 stable charges (4%).", "definitions": "Q is the mass-weighted distance along the straight line from the higher charge's minimum (x = 0) to the lower's (x = 1). A charge's relaxation energy is its energy at the other's structure above its own minimum. Its phonon energy is from the cell's curvature along Q about that minimum, and its Huang–Rhys factor counts the phonons in its relaxation. A barrier on the curves is the least classical energy at which the two states meet, with the carrier at its band's edge. Tunnelling or a crossing off the line can make a real activation energy far lower, and a repulsive centre's field adds to it. Marcus's is (released − λ)²/4λ, for the mean relaxation energy λ, where the two are within twofold. A capture is inverted if it releases more than the final charge's relaxation energy. Light's energies are vertical ones, between the level and that band's edge. They're given where they lie in the gap and both charges keep the carrier on the defect, and don't show that it glows. A width is at half height, for a Gaussian. It takes one vibration along the line for all those in the cell, and so is narrower than they would give wherever soft and stiff ones both take part. A cross-section is for direct capture by many phonons alone, into one final structure, and is the coefficient over √(3kT/m), with the density-of-states mass. It leaves out capture through excited or hydrogen-like states, other vibrations, Auger capture and light, so a real one can be far larger. The carrier is taken to be in its band, though many oxides trap holes by themselves. A host's atom between the sites, with an empty site beside it, has sometimes just swung aside by about 1 Å, with its bonds whole. A small v is a vacancy.", "notes_with_values_in_HSE06_unless_they_name_another_method": ["Some of these results are doubtful; see the notes after them."], "band_gap_eV": {"HSE06": 8.11, "DD-r²SCAN": 10.15, "HISS": 9.45, "r²SCAN": 7.15}, "level_above_valence_band_eV": {"HSE06": 4.26, "DD-r²SCAN": 5.26, "HISS": 4.98, "r²SCAN": 3.28}, "distance_between_the_minima_u½Å": {"HSE06": 2.28, "DD-r²SCAN": 2.31, "HISS": 2.33, "r²SCAN": 2.24}, "longest_move_of_an_atom_Å": {"HSE06": 0.28, "DD-r²SCAN": 0.28, "HISS": 0.28, "r²SCAN": 0.27}, "part_of_each_relaxation_energy_from_ions_beyond_the_cell_eV": 0.39, "states": [{"charge": 0, "net_spin_μB": 0, "structure_in_HSE06": "One Y lies 0.31 Å from a 6-fold site of Al, with 7 O at 2.07 to 2.37 Å. One O lies 0.87 Å from a 4-fold site of O, with 1 O at 1.42 Å, 2 Al at 1.90 to 1.93 Å and 1 Y at 2.37 Å. Those two atoms are 2.37 Å apart.", "relaxation_energy_eV": {"HSE06": 2.94, "DD-r²SCAN": 3.26, "HISS": 3.38, "r²SCAN": 2.44}, "phonon_energy_meV": {"HSE06": 81, "DD-r²SCAN": 84, "HISS": 86, "r²SCAN": 76}, "Huang_Rhys_factor": {"HSE06": 35.0, "DD-r²SCAN": 38.0, "HISS": 38.0, "r²SCAN": 31.0}}, {"charge": -1, "net_spin_μB": 1, "structure_in_HSE06": "One Y lies on a 6-fold site of Al, with 7 O at 2.08 to 2.30 Å. One O lies between the sites, with 3 Al at 1.85 to 2.31 Å, 3 O at 1.86 to 2.40 Å and 1 Y at 2.18 Å. Those two atoms are 2.18 Å apart. Of the host's other atoms, these have drawn apart: O–Al from 1.97 to 2.69 Å.", "relaxation_energy_eV": {"HSE06": 4.44, "DD-r²SCAN": 4.79, "HISS": 4.92, "r²SCAN": 4.04}, "phonon_energy_meV": {"HSE06": 72, "DD-r²SCAN": 74, "HISS": 74, "r²SCAN": 70}, "Huang_Rhys_factor": {"HSE06": 60.0, "DD-r²SCAN": 63.0, "HISS": 65.0, "r²SCAN": 56.0}}], "electron_capture": {"reaction": "Y_Al–O_i(0) + e⁻ → Y_Al–O_i(-1)", "centre": "neutral", "energy_released_eV": {"HSE06": 3.86, "DD-r²SCAN": 4.89, "HISS": 4.47, "r²SCAN": 3.87}, "barrier_on_the_curves_eV": {"HSE06": 0.02, "DD-r²SCAN": 0.0, "HISS": 0.01, "r²SCAN": 0.0}, "Marcus's_barrier_eV": {"HSE06": 0.0, "DD-r²SCAN": 0.05, "HISS": 0.01, "r²SCAN": 0.03}, "emitted_light_eV": {"DD-r²SCAN": 0.09}, "absorbed_light_that_frees_the_carrier_eV": {"HSE06": 6.8, "DD-r²SCAN": 8.15, "HISS": 7.85, "r²SCAN": 6.31}, "direct_multiphonon_cross_section_at_300_K_cm²": {"HSE06": 4.6e-17, "DD-r²SCAN": 7.2e-17, "HISS": 5.7e-17, "r²SCAN": 7.5e-17}, "its_range_among_the_hybrids_in_decades": 0.2, "in_HSE06": {"coupling_eV_per_u½Å": 0.0053, "coupling_taken_at": "Y_Al–O_i(-1)", "Sommerfeld_factor_at_300_K": 1.0, "coefficient_at_300_K_cm³_per_s": 8.6e-10, "cross_section_cm²": {"150 K": 6.5e-17, "450 K": 3.6e-17}, "its_activation_energy_near_300_K_eV": -0.01}}, "hole_capture": {"reaction": "Y_Al–O_i(-1) + h⁺ → Y_Al–O_i(0)", "centre": "attractive", "energy_released_eV": {"HSE06": 4.26, "DD-r²SCAN": 5.26, "HISS": 4.98, "r²SCAN": 3.28}, "Marcus's_barrier_eV": {"HSE06": 0.02, "DD-r²SCAN": 0.09, "HISS": 0.04, "r²SCAN": 0.0}, "emitted_light_eV": {"HSE06": 1.32, "DD-r²SCAN": 2.0, "HISS": 1.6, "r²SCAN": 0.84}, "its_width_at_0_K_eV": {"HSE06": 0.84, "DD-r²SCAN": 0.92, "HISS": 0.93}, "absorbed_light_that_frees_the_carrier_eV": {"DD-r²SCAN": 10.06}, "doubts_on_the_cross_section": "An attractive centre often captures much faster through its hydrogen-like states.", "direct_multiphonon_cross_section_at_300_K_cm²": {"HSE06": 1.9e-16, "DD-r²SCAN": 1e-18, "HISS": 5.1e-17, "r²SCAN": 2.8e-15}, "its_range_among_the_hybrids_in_decades": 2.3, "in_HSE06": {"coupling_eV_per_u½Å": 0.018, "coupling_taken_at": "Y_Al–O_i(0)", "Sommerfeld_factor_at_300_K": 15.0, "coefficient_at_300_K_cm³_per_s": 1.5e-09, "cross_section_cm²": {"150 K": 2.8e-16, "450 K": 2.2e-16}, "its_activation_energy_near_300_K_eV": 0.0}}, "agreement_between_methods": {"the_level_lies": {"in the gap's upper half": "HSE06, DD-r²SCAN and HISS", "in the gap's lower half": "r²SCAN"}, "the_lower_barrier_on_the_curves_is": {"the electron's": "HSE06, DD-r²SCAN, HISS and r²SCAN"}, "the_electron's_capture_is": {"not inverted": "HSE06, HISS and r²SCAN", "inverted": "DD-r²SCAN"}, "the_hole's_capture_is": {"inverted": "HSE06, DD-r²SCAN, HISS and r²SCAN"}, "range_of_λ_among_the_hybrids_as_percent_of_its_mean": 12}, "atoms_in_HSE06": {"orbital_that_takes_the_carrier": "By Löwdin's projections at x = 0.5 and one k-point, which can make like atoms differ, it has 45% on O2 (mostly p) and 42% on O1 (mostly p), and 1% on the half of the atoms that is furthest from the defect.", "bonds_and_near_distances_that_change_most_Å_from_0_to_-1": ["O2–O1 1.424 → 1.859", "Y1–O1 2.374 → 2.183", "O2–Al4 2.056 → 1.901", "Al2–O10 1.894 → 2.042", "O11–Al3 1.881 → 2.018", "Al3–O1 2.437 → 2.315"], "columns": "atom | place at x = 0, in Å from the defect's middle | move to x = 1, in Å | moments at x = 0 and 1, in μB | Bader charges likewise", "nearest_atoms": ["Y1 | 0.09 -0.56 1.04 | 0.03 0.02 0.03 | 0.00 0.02 | 2.21 2.20", "O1 | -0.09 0.56 -1.04 | 0.04 -0.11 0.18 | 0.00 0.40 | -0.91 -1.31", "O2 | -1.09 0.92 -1.99 | -0.08 0.05 -0.26 | 0.00 0.48 | -0.89 -1.28", "Al1 | 0.20 2.26 -0.27 | 0.00 -0.07 -0.02 | 0.00 0.00 | 2.59 2.59", "Al2 | 0.19 -0.66 -2.51 | -0.07 0.12 0.09 | 0.00 0.01 | 2.60 2.59", "O3 | 1.00 -2.33 0.46 | -0.01 0.00 -0.01 | 0.00 0.00 | -1.65 -1.66", "O4 | -1.91 -0.47 0.49 | 0.00 -0.03 0.04 | 0.00 0.00 | -1.65 -1.66", "O5 | 1.30 1.08 0.59 | 0.04 0.04 0.08 | 0.00 0.03 | -1.64 -1.64", "O6 | -0.69 0.72 2.75 | -0.01 0.00 0.01 | 0.00 0.00 | -1.68 -1.68", "O7 | -0.61 -1.93 2.74 | 0.00 -0.01 0.01 | 0.00 0.00 | -1.68 -1.68", "O8 | 1.64 -0.55 2.75 | 0.01 0.01 0.03 | 0.00 0.00 | -1.68 -1.68", "Al3 | -2.51 0.78 -0.77 | 0.17 0.00 -0.07 | 0.00 0.01 | 2.59 2.59", "Al4 | 0.12 2.22 -3.03 | -0.05 -0.03 0.00 | 0.00 0.00 | 2.59 2.58", "O9 | -1.54 2.30 -3.86 | -0.01 0.07 -0.09 | 0.00 0.03 | -1.72 -1.71", "O10 | 0.87 -1.86 -3.81 | -0.02 0.01 0.00 | 0.00 0.00 | -1.73 -1.72", "O11 | -3.85 0.87 0.54 | 0.03 -0.01 -0.01 | 0.00 0.00 | -1.72 -1.72"]}, "curves_in_HSE06": {"columns": "x | Q in u½Å | the cell's energy in eV above its own minimum, of Y_Al–O_i(0) | of Y_Al–O_i(-1). Brackets mark a point that the curve leaves out, as one charge's electrons are changing their state there or before it, and a dash one that wasn't obtained.", "points": ["-0.67 | -1.53 | 2.638 | –", "-0.52 | -1.18 | 1.434 | –", "-0.36 | -0.82 | 0.629 | –", "-0.20 | -0.46 | 0.186 | (4.525)", "0.00 | 0.00 | 0.000 | 4.044", "0.25 | 0.57 | 0.227 | 2.199", "0.50 | 1.14 | 0.806 | 0.915", "0.75 | 1.71 | 1.613 | 0.214", "1.00 | 2.28 | 2.549 | 0.000", "1.20 | 2.74 | 3.338 | 0.121", "1.45 | 3.31 | 4.342 | 0.577", "1.71 | 3.91 | 5.434 | 1.376", "2.00 | 4.58 | (6.731) | 2.574"]}, "host_crystal": {"primitive_cell_Å": ["-4.7596 0.0000 0.0000", "2.3798 -4.1219 0.0000", "-2.3798 1.3740 4.3321"], "supercell_matrix": [[-2, -3, -1], [0, 2, -1], [3, 0, -1]], "nearest_image_Å": 12.7, "means_over_directions_in_r²SCAN": {"optical_permittivity": 3.1, "static_permittivity": 10.1, "mean_longitudinal_optical_phonon_meV": 108}, "masses_of_one_band_and_valley_in_HSE06": {"electron": {"density_of_states": 0.38, "harmonic_mean": 0.38}, "hole": {"density_of_states": 2.1, "harmonic_mean": 0.9}}}, "notes_on_the_results": {"notes_with_values_in_HSE06_unless_they_name_another_method": ["At the other charge's structure Y_Al–O_i(0) has a lower electronic state than the one whose values are given: by 0.14 eV in DD-r²SCAN (net spin 0 μB) and 0.08 eV in HISS (net spin 0 μB).", "In Y_Al–O_i(0) an atom lies just far enough off its site that our test doesn't count it as the named defect.", "Y_Al–O_i(-1) is never the lowest charge (a negative U), by at least 0.13 eV: 0 and -2 are equal at 4.14 eV from the valence band's edge."]}, "run_times": ["HSE06 relaxation and search for lower electronic states in our DFT code, 3 runs (191 atoms): 18 to 32 s each on one H100.", "HSE06 in our DFT code: both charges' relaxations, the points of both curves, and the searches for lower electronic states (191 atoms): 147 s on one H100.", "HSE06 relaxation of the perfect supercell, and band edges in the primitive cell, in our DFT code (190 atoms): 22 s on one H200.", "HSE06 electron–phonon couplings with the band edges in our DFT code (191 atoms): 103 s on one H100.", "DD-r²SCAN in our DFT code: both charges' relaxations, the points of both curves, and the searches for lower electronic states (191 atoms): 206 s on one H100.", "DD-r²SCAN relaxation of the perfect supercell, and band edges in the primitive cell, in our DFT code (190 atoms): 14 s on one H200.", "HISS in our DFT code: both charges' relaxations, the points of both curves, and the searches for lower electronic states (191 atoms): 185 s on one H100.", "HISS relaxation of the perfect supercell, and band edges in the primitive cell, in our DFT code (190 atoms): 28 s on one H200.", "r²SCAN in our DFT code: both charges' relaxations, the points of both curves, and the searches for lower electronic states (191 atoms): 560 s on 32 vCPUs (Intel Xeon 6975P-C).", "r²SCAN relaxation of the perfect supercell, and band edges in the primitive cell, in our DFT code (190 atoms): 12 s on 32 vCPUs (AMD EPYC)."]}